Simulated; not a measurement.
{"formula": "Ca2YGa8", "space_group": "Immm", "property": "surface energy and work function", "of": {"face": "(0 1 0)", "termination": "Ca2YGa8, with Ca2YGa8 at 2.13 Å beneath it as cut"}, "method": {"name": "r²SCAN on a slab", "program": "dft", "known_error": "In our r²SCAN tests, work functions were 0.2 eV too low on average and up to 0.7 (37 faces of 16 crystals), and five elements' mean surface energies within 21% of measurement; compounds' are untested."}, "notes": ["The surface stress is rough: in our test on one face of a metal, it went from 0.8 to 1.9 N/m with the mesh and the thickness.", "The slab is bare and stoichiometric. A learned potential (PET-OMat) chose its cut and starting positions, from which r²SCAN relaxed it. A reconstruction may have been missed, and no other thickness was tried."], "structure": {"cell": {"a": 4.236, "b": 4.249, "c": 25.322}, "sites": [["Ca", "4i", 0, 0, 0.1436], ["Y", "2b", 0, 0.5, 0.5], ["Ga", "4i", 0, 0, 0.3093], ["Ga", "4i", 0, 0, 0.4062], ["Ga", "4j", 0.5, 0, 0.2501], ["Ga", "4j", 0.5, 0, 0.4526]], "relaxed_in": "r²SCAN", "starting_structure": "a calculated one, made by putting other elements into a structure from the Materials Project or the Crystallography Open Database and relaxing it with the learned potential PET-OMat", "slab": {"atoms": 55, "thickness_A": 10.6, "surface_cell": {"a": 4.24, "b": 25.32, "gamma": 90.0}}}, "values": {"surface_energy_J_per_m2": 1.04, "work_function_eV": 3.58, "tensile_surface_stress_averaged_over_directions_N_per_m": -0.4, "outer_atoms_move_out_from_slab_middle_A": {"Ga": {"least": -0.71, "greatest": 0.27}, "Ca": -0.03, "Y": -0.34}}, "ground_state": {"method": "r²SCAN", "program": "dft", "energy_above_hull_meV_per_atom": 4, "magnetic_order": "none"}, "notes_on_the_results": {"notes": ["The cut breaks 22.4 Ca–Ga (3.23 to 3.43 Å), 11.2 Y–Ga (3.19 to 3.23 Å) and 7.5 Ga–Ga (2.60 to 3.00 Å) bonds per nm², for the two new faces together."]}, "run_times": {"this_property": ["The learned potential PET-OMat, first guess at the structure, which DFT may not use (11 atoms): 11 s on 4 vCPUs (Intel Xeon).", "The learned potential PET-OMat, screening and relaxations of candidate slabs, 3 runs (at most 112 atoms): from 64 s (1 face) to 5.0 min (14 faces) on 16 vCPUs, summing to 7.8 min.", "r²SCAN relaxation in a fixed cell, 3 runs (cell with vacuum): from 53 s (55 atoms, 18 k-points, 6 steps) to 7.2 min (110 atoms, 10 k-points, 11 steps) on 16 vCPUs, summing to 10 min.", "r²SCAN single point, 6 runs: from 43 s (11 atoms, 960 k-points) to 3.8 min (110 atoms, 21 k-points, cell with vacuum) on 16 vCPUs, summing to 10 min.", "Together these used 7.5 vCPU-hours.", "These runs were for 3 cuts of its faces together."]}}